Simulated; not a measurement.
{"formula": "C6H10CuN8O6", "space_group": "P-1", "property": "electric field gradients and quadrupole couplings", "method": {"name": "r²SCAN+rVV10", "program": "dft", "known_error": "In our tests on 74 crystals, none a known magnet or with a U, 83 quadrupole couplings lay typically 10% from the measured ones, but small ones can be far off, and in four salts with nearly degenerate d orbitals Fe's Mössbauer splittings were mostly 1.6 to 3 times too large."}, "notes": ["The gradients are for atoms at rest. Vzz is the tensor's principal value of largest size. A coupling is the size of eQVzz/h, for the isotope's tabulated quadrupole moment Q (Stone, IAEA, INDC(NDS)-0833, 2021). A site's number counts its element's sites in the structure's order.", "The gradients are those of the magnetic state, whose order, uneven filling of the orbitals or slight distortion can give a site a gradient or an asymmetry that the structure's symmetry forbids. Where it makes a site's atoms differ, the largest is given. An NQR line leaves out the hyperfine field of that order, which would split it.", "Our tests had no ²H, and no ¹⁴N in a molecule. Where water or a CH₃, NH₃ or NH₄ group turns, a measured coupling is an average, and can be far smaller.", "The remaining notes are on the crystal's structure and ground state.", "Without a U, the gap in r²SCAN+rVV10 of a compound with moments on an open d shell can be several times too narrow.", "r²SCAN+rVV10 can choose the wrong magnetic order, or give one to a crystal that really has none."], "caution": "The crystal's structure or ground state is in some doubt; see the notes after the results.", "values": {"sites": {"Cu": {"Vzz_1e21_V_per_m2": 2.25, "asymmetry": 0.4, "Vzz_axis": "towards a neighbouring N", "isotope": "63Cu", "quadrupole_coupling_size_MHz": 12.0, "highest_NQR_line_MHz": 6.15}, "C1": {"Vzz_1e21_V_per_m2": 2.67, "asymmetry": 0.38}, "C2": {"Vzz_1e21_V_per_m2": 2.54, "asymmetry": 0.77}, "C3": {"Vzz_1e21_V_per_m2": 2.56, "asymmetry": 0.75}, "O1": {"Vzz_1e21_V_per_m2": -12.5, "asymmetry": 0.75, "isotope": "17O", "quadrupole_coupling_size_MHz": 7.71, "highest_NQR_line_MHz": 2.12}, "O2": {"Vzz_1e21_V_per_m2": -12.4, "asymmetry": 0.67, "isotope": "17O", "quadrupole_coupling_size_MHz": 7.7, "highest_NQR_line_MHz": 2.15}, "O3": {"Vzz_1e21_V_per_m2": -13.3, "asymmetry": 0.56, "isotope": "17O", "quadrupole_coupling_size_MHz": 8.24, "highest_NQR_line_MHz": 2.34}, "N1": {"Vzz_1e21_V_per_m2": 5.59, "asymmetry": 0.09, "isotope": "14N", "quadrupole_coupling_size_MHz": 2.76, "highest_NQR_line_MHz": 2.14}, "N2": {"Vzz_1e21_V_per_m2": -4.09, "asymmetry": 0.16, "isotope": "14N", "quadrupole_coupling_size_MHz": 2.02, "highest_NQR_line_MHz": 1.6}, "N3": {"Vzz_1e21_V_per_m2": -6.66, "asymmetry": 0.44, "isotope": "14N", "quadrupole_coupling_size_MHz": 3.29, "highest_NQR_line_MHz": 2.83}, "N4": {"Vzz_1e21_V_per_m2": -6.51, "asymmetry": 0.45, "isotope": "14N", "quadrupole_coupling_size_MHz": 3.22, "highest_NQR_line_MHz": 2.78}, "H1": {"Vzz_1e21_V_per_m2": 3.39, "asymmetry": 0.05, "isotope": "2H", "quadrupole_coupling_size_MHz": 0.235, "highest_NQR_line_MHz": 0.179}, "H2": {"Vzz_1e21_V_per_m2": 3.27, "asymmetry": 0.08, "isotope": "2H", "quadrupole_coupling_size_MHz": 0.226, "highest_NQR_line_MHz": 0.174}, "H3": {"Vzz_1e21_V_per_m2": 3.24, "asymmetry": 0.07, "isotope": "2H", "quadrupole_coupling_size_MHz": 0.224, "highest_NQR_line_MHz": 0.172}, "H4": {"Vzz_1e21_V_per_m2": 2.43, "asymmetry": 0.24, "isotope": "2H", "quadrupole_coupling_size_MHz": 0.168, "highest_NQR_line_MHz": 0.136}, "H5": {"Vzz_1e21_V_per_m2": 2.64, "asymmetry": 0.21, "isotope": "2H", "quadrupole_coupling_size_MHz": 0.183, "highest_NQR_line_MHz": 0.147}}}, "structure": {"cell": {"a": 4.875, "b": 6.698, "c": 9.088, "alpha": 91.75, "beta": 96.91, "gamma": 109.06}, "sites": [["Cu", "1a", 0, 0, 0], ["C", "2i", 0.1068, 0.3029, 0.5325], ["C", "2i", 0.2033, 0.9287, 0.3096], ["C", "2i", 0.2848, 0.2734, 0.788], ["O", "2i", 0.1433, 0.3738, 0.41], ["O", "2i", 0.4465, 0.0588, 0.2989], ["O", "2i", 0.4905, 0.3298, 0.89], ["N", "2i", 0.0204, 0.1305, 0.8037], ["N", "2i", 0.0412, 0.7401, 0.9092], ["N", "2i", 0.1533, 0.8389, 0.4436], ["N", "2i", 0.3203, 0.3574, 0.6515], ["H", "2i", 0.0726, 0.7476, 0.8006], ["H", "2i", 0.1444, 0.3856, 0.0856], ["H", "2i", 0.2153, 0.713, 0.9686], ["H", "2i", 0.3158, 0.8805, 0.5351], ["H", "2i", 0.5212, 0.4635, 0.6367]], "relaxed_in": "r²SCAN+rVV10", "starting_structure": "a measured one from the Crystallography Open Database"}, "ground_state": {"method": "r²SCAN+rVV10", "program": "dft", "energy_above_hull_meV_per_atom": 8, "magnetic_order": "ferromagnetic", "kind_of_order_is_decided_in_this_method": false}, "notes_on_the_results": {"notes": ["By Löwdin's projections, Cu's d orbitals hold 9.35 electrons, and dxy + dx²−y² − (dxz + dyz)/2 − dz² is +0.25, with z along the axis of Vzz. These counts move charge from anions to cations, so they compare only between sites with like neighbours, and to about 0.03 electron. A positive imbalance makes Vzz more positive, but uneven p orbitals, which aren't counted, often outweigh it.", "The remaining notes are on the crystal's structure and ground state.", "Its volume ends 6% smaller than in the measured structure from which it began. The calculation leaves out thermal and zero-point expansion.", "The magnetic order is undecided, since the lowest states are too close to rank with confidence.", "The gap depends on the order: in r²SCAN+rVV10 and on the same k-points, another state, with opposed spins and no net moment, has a gap that is 0.07 eV wider."]}, "run_times": {"this_property": ["r²SCAN+rVV10 single point with electric field gradients (31 atoms, 160 k-points, spin-polarised): 52 s on 16 vCPUs (AMD EPYC).", "r²SCAN+rVV10 single point (31 atoms, 160 k-points, spin-polarised): 65 s on 16 vCPUs (Intel Xeon).", "Together these used 31 vCPU-minutes."]}}